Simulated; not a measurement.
{"formula": "C26H24Br2CoN4O8", "space_group": "P-1", "property": "relaxed structure and formation energy", "method": {"name": "r²SCAN+rVV10", "program": "dft", "known_error": "On molecular and organic crystals with hydrogen in our tests, none with a Hubbard U, it put 14 formation energies 0.1 eV per atom below their measured enthalpies, and made volumes 5% too small, on average. Its competing phases and elements may have used any of our builds. Put on one zero, their energies agreed within 0.13 meV per atom in nine of ten, but about one magnetic run in fifty ended in another state."}, "notes": ["The hull is built from a list of measured and predicted phases of these elements, in the same method. Most of those were relaxed by a learned potential and then loosely by DFT, which in a few left the potential's cell as it was.", "In our tests the cohesive energies of 22 transition metals missed by 0.4 eV per atom on average, and a compound carries its elements' errors in proportion.", "The formation energy leaves out zero-point energy, which matters with so much hydrogen, and in our tests those of compounds rich in N–H bonds lay 0.06 to 0.19 eV per atom below their measured enthalpies.", "The cohesive energy is relative to free atoms, and not to free molecules.", "An organic compound can lie far above the hull and still keep, since its bonds change only over high barriers.", "The groups are judged by their atoms' distances, and leave out bonds to metals.", "A label such as N1 counts that element's sites, in the structure's order.", "Our list of phases has no other structure of this formula, so none was compared.", "Without a U, the gap in r²SCAN+rVV10 of a compound with moments on an open d shell can be several times too narrow.", "r²SCAN+rVV10 can choose the wrong magnetic order, or give one to a crystal that really has none."], "caution": "Some of these results are doubtful; see the notes after them.", "structure": {"cell": {"a": 7.638, "b": 9.8, "c": 9.72, "alpha": 76.62, "beta": 83.96, "gamma": 71.33}, "sites": [["N", "2i", 0.0023, 0.783, 0.0852], ["N", "2i", 0.3444, 0.5608, 0.854], ["H", "2i", 0.0174, 0.6101, 0.7498], ["H", "2i", 0.0531, 0.8132, 0.4928], ["H", "2i", 0.1389, 0.2687, 0.6429], ["H", "2i", 0.2526, 0.4648, 0.2847], ["H", "2i", 0.2533, 0.1741, 0.996], ["H", "2i", 0.2559, 0.7217, 0.1747], ["H", "2i", 0.2355, 0.8949, 0.8333], ["H", "2i", 0.2486, 0.6434, 0.7928], ["H", "2i", 0.3673, 0.8448, 0.9623], ["H", "2i", 0.4086, 0.0593, 0.2227], ["H", "2i", 0.441, 0.5909, 0.8949], ["H", "2i", 0.4015, 0.8536, 0.6445], ["Co", "1a", 0, 0, 0], ["C", "2i", 0.0138, 0.4994, 0.7969], ["C", "2i", 0.0427, 0.0869, 0.2655], ["C", "2i", 0.0899, 0.1774, 0.4748], ["C", "2i", 0.138, 0.5418, 0.223], ["C", "2i", 0.1411, 0.6837, 0.1621], ["C", "2i", 0.1435, 0.257, 0.9339], ["C", "2i", 0.1578, 0.3971, 0.8774], ["C", "2i", 0.1647, 0.1202, 0.355], ["C", "2i", 0.1958, 0.2244, 0.5502], ["C", "2i", 0.3239, 0.4296, 0.9123], ["C", "2i", 0.3488, 0.1069, 0.3134], ["C", "2i", 0.3761, 0.2159, 0.5025], ["C", "2i", 0.4555, 0.156, 0.3863], ["O", "2i", 0.1164, 0.0008, 0.1823], ["O", "2i", 0.1288, 0.8476, 0.7249], ["O", "2i", 0.2719, 0.9285, 0.9126], ["O", "2i", 0.4368, 0.3354, 0.9965], ["Br", "2i", 0.4817, 0.7095, 0.4021]], "relaxed_in": "r²SCAN+rVV10", "before_relaxation": {"source": "a measured one from the Crystallography Open Database", "space_group": "P-1", "cell": {"a": 7.62, "b": 9.959, "c": 10.112, "alpha": 77.92, "beta": 85.65, "gamma": 71.65}, "sites": [["N", "2i", 0.0003, 0.7849, 0.0919], ["N", "2i", 0.3329, 0.5588, 0.8608], ["H", "2i", 0.0128, 0.5821, 0.7578], ["H", "2i", 0.0313, 0.8179, 0.5115], ["H", "2i", 0.1456, 0.2548, 0.618], ["H", "2i", 0.2337, 0.4929, 0.2815], ["H", "2i", 0.2383, 0.1926, 0.9825], ["H", "2i", 0.2378, 0.7201, 0.1835], ["H", "2i", 0.241, 0.893, 0.849], ["H", "2i", 0.261, 0.628, 0.804], ["H", "2i", 0.357, 0.85, 0.973], ["H", "2i", 0.3959, 0.0759, 0.2367], ["H", "2i", 0.423, 0.579, 0.891], ["H", "2i", 0.4281, 0.8442, 0.6387], ["Co", "1a", 0, 0, 0], ["C", "2i", 0.0106, 0.4892, 0.796], ["C", "2i", 0.0411, 0.0925, 0.2565], ["C", "2i", 0.0898, 0.1773, 0.4623], ["C", "2i", 0.1365, 0.555, 0.2271], ["C", "2i", 0.1373, 0.6913, 0.1688], ["C", "2i", 0.1419, 0.2577, 0.9292], ["C", "2i", 0.1538, 0.3957, 0.8753], ["C", "2i", 0.1624, 0.1255, 0.3464], ["C", "2i", 0.1944, 0.2219, 0.5394], ["C", "2i", 0.3196, 0.4291, 0.9132], ["C", "2i", 0.3438, 0.115, 0.3117], ["C", "2i", 0.3718, 0.2168, 0.498], ["C", "2i", 0.4502, 0.1617, 0.3863], ["O", "2i", 0.117, 0.0145, 0.1725], ["O", "2i", 0.1297, 0.8485, 0.7333], ["O", "2i", 0.274, 0.927, 0.9218], ["O", "2i", 0.4344, 0.3394, 0.9903], ["Br", "2i", 0.4876, 0.7123, 0.4035]]}}, "values": {"formation_energy_eV_per_atom": -0.307, "energy_above_hull_meV_per_atom": 213, "cohesive_energy_eV_per_atom": 5.02, "band_gap_eV": 1.73, "gap_is_direct": true, "least_direct_gap_eV": 1.73, "density_g_per_cm3": 1.83, "volume_Å3_per_atom": 10.31, "magnetic_order": "ferromagnetic", "kind_of_order_is_decided_in_this_method": false, "net_moment_μB_per_formula_unit": 3.0, "covalent_groups_of_non_metals_per_formula_unit": {"C6H6N2O": 2, "C7H4BrO2": 2, "H2O": 2}, "dimensions_of_bonding": 0, "is_polar": false, "nearest_neighbours_Å": {"H–O": 0.97, "N–H": 1.02, "H–C": 1.08, "C–O": 1.25, "N–C": 1.33, "C–C": 1.39, "C–Br": 1.9, "Co–O": 2.07}, "neighbours": {"N1": "2 C at 1.34 Å (119° apart) and 1 Co at 2.09 Å", "N2": "2 H at 1.02 Å (116° apart) and 1 C at 1.33 Å", "H1, H2, H3, H4, H5, H6, H10 and H12": "1 C at 1.08 Å", "H7": "1 O at 1.00 Å, facing 1 O at 1.62 Å (O–H···O 166°)", "H8 and H11": "1 N at 1.02 Å, facing 1 O at 1.87 to 1.90 Å (N–H···O 151 to 164°)", "H9": "1 O at 0.97 Å, facing 1 O at 1.90 Å (O–H···O 162°)", "Co": "4 O (2 at 2.07 and 2 at 2.12 Å) and 2 N at 2.09 Å [CoO₄N₂ octahedron]", "C1, C3, C4, C9, C11 and C13": "1 H at 1.08 Å and 2 C at 1.39 to 1.40 Å (C–C–C 119 to 121°)", "C2": "2 O at 1.26 Å (125° apart) and 1 C at 1.49 Å", "C5 and C6": "1 H at 1.08 Å, 1 N at 1.34 Å and 1 C at 1.39 Å (N–C–C 122 to 123°)", "C7 and C8": "3 C at 1.39 to 1.49 Å", "C10": "1 O at 1.25 Å, 1 N at 1.33 Å (O–C–N 122°) and 1 C at 1.49 Å", "C12": "2 C at 1.39 Å (122° apart) and 1 Br at 1.90 Å", "O1": "1 C at 1.26 Å and 1 Co at 2.07 Å (C–O–Co 125°)", "O2 and O4": "1 C at 1.25 to 1.26 Å", "O3": "2 H at 0.97 and 1.00 Å (106° apart) and 1 Co at 2.12 Å", "Br": "1 C at 1.90 Å"}, "lowest_mixture_of_other_formulas": [{"formula": "C", "share_of_atoms": 0.385}, {"formula": "(NH4)2CO3·H2O", "space_group": "Pnma", "share_of_atoms": 0.262, "formation_energy_eV_per_atom": -0.855, "structure_is_from": "OQMD"}, {"formula": "NH4Br", "space_group": "P-43m", "share_of_atoms": 0.185, "formation_energy_eV_per_atom": -0.6, "structure_is_from": "the Materials Project"}, {"formula": "H2O", "space_group": "R-3", "share_of_atoms": 0.139, "formation_energy_eV_per_atom": -1.067, "structure_is_from": "the Materials Project"}, {"formula": "Co3O4", "space_group": "Fd-3m", "share_of_atoms": 0.027, "formation_energy_eV_per_atom": -1.409, "structure_is_from": "the Materials Project"}, {"formula": "Co", "share_of_atoms": 0.004}], "energy_above_that_mixture_meV_per_atom": 213}, "measured": ["Measured at 294 K: a = 7.620 Å, b = 9.959 Å, c = 10.112 Å, α = 77.92°, β = 85.65° and γ = 71.65° (Acta Crystallographica E, 2007; COD 2214455). The relaxed volume is 5.9% smaller. In the measured cell, the relaxed fractional coordinates put every atom but H within 0.16 Å of its measured place, and every H within 0.31 Å. A measured place of H is often rough, above all where it was found with X-rays, which hardly see H and put it too near the atom that it is bonded to. One C atom's nearest O in the measured crystal lies at 1.22 Å, and in the relaxed one those two lie 1.25 Å apart. Either the calculation or the measurement may be at fault, since published coordinates are often much less sure than the cell."], "notes_on_the_results": {"notes": ["DFT reaches this structure both by itself and after a learned potential has taken the relaxation's first steps. No distortion of lower symmetry was looked for, except any that an order of spins or orbitals brings, so the crystal may be unstable against one.", "Its volume ends 6% smaller than in the measured structure from which it began. The calculation leaves out thermal and zero-point expansion.", "The strongest bonds, judged by their lengths, form separate CoC₂₆O₈N₄H₂₄Br₂ groups, and the shortest contact between those is H–O at 1.87 Å. Between atoms other than H it is N–O at 2.83 Å.", "The formation energy is relative to N₂ molecules, H₂ molecules, ferromagnetic fcc Co (lower in r²SCAN+rVV10 than its usual form), graphite, O₂ molecules and solid Br₂.", "The magnetic order is undecided, since the lowest states are too close to rank with confidence. The spins lie 7.6 Å or more apart and hardly couple, so they would be paramagnetic at all but the lowest temperatures.", "With one of its ions in another spin state, the crystal lies about as low, and the real one may be in that state.", "The band gap is direct, at Γ. Both edges of the gap belong to the minority spin. The valence bands are as high at the zone-boundary point k = (0.5, 0, 0.5), to within 0.01 eV. Here k is in the reciprocal axes of the conventional cell."]}, "run_times": {"relaxation_and_ground_state": ["The learned potential PET-OMat, first guess at the structure, which DFT may not use (65 atoms): 43 s on 4 vCPUs (AMD EPYC).", "r²SCAN+rVV10 single point, 19 runs: from 11 s (65 atoms, 18 k-points, light settings) to 82 s (65 atoms, 72 k-points, spin-polarised) on 16 vCPUs, summing to 9.5 min.", "r²SCAN+rVV10 relaxation, 8 runs (spin-polarised): from 26 s (65 atoms, 18 k-points, 2 steps) to 2.6 min (65 atoms, 60 k-points, 2 steps) on 16 vCPUs, summing to 12 min.", "r²SCAN+rVV10 single point with band energies, 2 runs (65 atoms, 72 k-points, spin-polarised): 88 s (bands at 29 k-points) and 1.8 min (bands at 78 k-points) on 16 vCPUs (AMD EPYC).", "Together these used 6.6 vCPU-hours."]}}